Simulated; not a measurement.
{"title": "A matched pair for the selective deposition of Mo: Mo(PhEt)₂, with SiMe₃(NMe₂) as the inhibitor, on Mo(110) and on Si₃N₄", "precursor": "Mo(PhEt)₂ [bis(ethylbenzene)molybdenum]", "inhibitor": "SiMe₃(NMe₂) [(dimethylamino)trimethylsilane]", "co-reactant": "H₂ [hydrogen]", "series": ["Selective deposition: each precursor, after SiMe₃(NMe₂) [(dimethylamino)trimethylsilane], on two surfaces. The first is bare Mo(110), and the second is amorphous Si₃N₄ with 4.3 NH₂ and 4.3 NH per nm²", "Selective deposition: Mo(PhEt)₂ [bis(ethylbenzene)molybdenum], after each inhibitor, on two surfaces. The first is bare Mo(110), and the second is amorphous Si₃N₄ with 4.3 NH₂ and 4.3 NH per nm²"], "method": "Plane-wave PAW DFT, on periodic slabs. Learned potentials quenched any glass and proposed the poses and paths, and r²SCAN+rVV10 refined the lowest, so it gives the structures, bond lengths and charges. The other functionals' energies are single points on those structures, with hybrids only where the slab has a gap. A lower pose or path may exist, and only a few sorts of first reaction were searched. On a layer those were up to three sorts at what is left of the surface, and one attack on the inhibitor.", "known_errors": "Such calculations failed our test of whether they predict a measured selectivity. A kinetic rule, which we fixed beforehand, turned their energies into a call of growth on one surface, on the other, or with no selectivity. It was right for 22 of 50 published cases (44%), where always saying “no selectivity” is right for 25. Of the 25 selective cases it got 6 and had 3 backwards, and it called 9 of the other 25 selective. Where all the functionals agreed it was right for 19 of 38. On 24 further cases it got 11, as does that same guess. This tests the slabs, the energies and that rule together, and says nothing of any one energy's accuracy. The simpler comparisons of rates that are given here weren't tested themselves, and neither they nor the methods' agreement should be read as a forecast of whether or where a film grows. Each surface is one small, ideal patch, which is taken to stay as it is. A rate is that of the most reactive site that was found, however scarce, so a face with few such sites can seem as reactive as one with many. Steps, grain boundaries, dirt, later reactions, the precursor's decomposition in the gas and the growth of nuclei are left out, so a ratio of first steps' rates isn't a film's selectivity. This method's transition states missed our check against measurements: r²SCAN+rVV10 put 18 of 19, mostly of small molecules on silicon and metals, lower against the gas than experiments do, and was off by 0.38 eV on average (76% of their mean size, or 3.7 decades in a rate at 250 °C), and rev-vdW-DF2 by 0.30 eV (59%). A second check judged r²SCAN+rVV10's mean errors by pass marks that we fixed beforehand. Its measurements are mostly of small molecules, and its desorptions mostly of weakly bound ones, near 200 K. The 55 free-energy barriers to desorption from metals were 22% off, mostly too high, which passes, but is no better than guessing one value for all (rev-vdW-DF2 was 30% off, mostly too low, and misses). Without Au and Ag r²SCAN+rVV10's error is 32%, which would miss. The 31 on bare oxides and graphite were 18% off, which passes (rev-vdW-DF2 was 29% off, and misses). The 20 prefactors of desorption were 1.5 decades off, mostly too high, which only just passes, but is no better than guessing one value for all. The 16 free-energy barriers to a first reaction on metals were 26% off, mostly too low, which misses (rev-vdW-DF2 was 26% off, mostly too low, and misses). The 14 free-energy barriers to a layer's decomposition on metals were 51% off, mostly too high, which misses, and is no better than guessing one value for all (rev-vdW-DF2 was 50% off, and misses). The worst was four times too high, in a perfect layer that left its fragments no free site, and 3 more layers gave no value. The 10 chances that a precursor reacts at a collision were 4.2 decades off, too high in 8, which misses, and is no better than guessing one value for all (rev-vdW-DF2 was 4.0 decades off, too high in 8, and misses). About half of those references are our estimates from the dose that saturates a face, whereas the calculation is for its best site. The 12 chances that H₂ or CH₄ reacts at a collision with a metal were 1.6 decades off, too high in 12, which passes (rev-vdW-DF2 was 1.0 decades off, too high in 10, and passes). The 43 full layers' densities were 27% off, which misses. On metals the outcome was right for 42 of 43 molecules that react on heating, and 18 of 27 that leave whole, which misses. Another 5 of its slowest cases hadn't ended. No rate was checked for a precursor of Mo, Ru or Hf, on a native oxide, or for any precursor on a layer. The Si₃N₄ slab isn't in its lowest form. The values here count from the slab as it was prepared, unless they say otherwise.", "definitions": "Energies are electronic ones, in eV, with no zero-point term. A binding energy, a top and a reaction energy count from the surface and the molecule apart, and are negative where they lie lower. A reaction's top is its highest saddle, or what stands in for one, and its products may lie higher still. Its barrier is that top above the whole molecule's bound state, as it's given. No barrier was searched between that state and the gas or a path's start, so the desorption barrier is taken as the binding's size. A reaction's values are those of the site where its path was followed, and its product may lie lower at another. A table of the fastest reaction's rates takes each method's own fastest at each temperature. But on a layer each reaction's way in from the gas was followed too, and gives the top where it's the harder step. A layer's loss counts from the intact layer, with any co-reactant apart. It's that of one of the better-held molecules, so a weaker one may go sooner, and the last ones later. A method that has no value for it is given r²SCAN+rVV10's in the fates. Those and the uptakes are a freshly dosed layer's, before any co-reactant. A star marks what is bound to the surface, and ·H a molecule or ligand that has taken up a hydrogen.", "rates": {"about": "Rates are by transition-state theory, from each named method's energies on r²SCAN+rVV10's structures, with a value for each temperature. The spread is the range of the methods' logarithms. rev-vdW-DF2 and optB88-vdW are close kin, so their agreement shows little. Gases are ideal, with their translation, rigid rotation, symmetry number and spin. Calculated vibrations are r²SCAN+rVV10's harmonic ones, of the whole molecule and of the surface's light atoms that it engages. A small imaginary one counts as real, and any under 50 cm⁻¹ is raised to that. Estimated vibrations come from a rule of ours, which turns a gas's rigid motions into soft vibrations and is fitted to calculated ones, so their prefactors are only typical ones. On 919 calculated states, most of them outside that fit, it misses the free energy's thermal part by 12% on average (about 13-fold in a rate at 280 °C), and by far more with bulky ligands, so it's shifted to match a like calculated state where there is one. For a bulky precursor that is bonded or reacting on an insulator's layer, that shift instead comes from fits of ours to how tightly its structure is held, made on about 4,000 calculated states. With each face left out in turn, they miss those states' thermal part by 5% on average (about threefold in a rate at 250 °C). They're less sure in the most crowded states, and at a top that is no saddle. On a conductor's layer the same fits are used, and are less sure, since they were made on insulators. They're corrected there by half of their mean miss on the clean face, for that precursor or else for others. Every site is taken to cover 0.2 nm², to match the calculated one, to ignore its neighbours and to trap each molecule that strikes it while it's empty. Desorption follows from that by detailed balance. “At once” marks a constant over kT/h, about 10¹³ s⁻¹, where this theory fails and no spread is given. A reaction's rate is how fast an unreacted site is converted for good, if that were its only reaction. A product can fall back until its by-product leaves, or until a further step uses it up, which is assumed to take a second. Only the time that a site spends unreacted is counted, so a rate can exceed that step's. A layer's group that leaves as a molecule counts as lost only once it's in the gas. An H atom that splits off an arriving molecule on a metal is assumed not to return. The rate includes the wait for a molecule, so it can't exceed the collisions, and methods that all reach that limit may still differ on the barrier. Tunnelling, other conformers and a weakly bound molecule's free gliding are left out, so the spread isn't the whole error. These are single steps on an ideal face, and not rates of growth.", "celsius": [150, 250, 350], "pressures_Pa": {"inhibitor": 100, "co-reactant": 100}}, "surfaces": {"Mo(110)": {"is": "bare Mo(110)", "work_function_eV": {"r²SCAN+rVV10": 4.74}}, "Si₃N₄": {"is": "amorphous Si₃N₄ with 4.3 NH₂ and 4.3 NH per nm²", "note": "This is one patch of 1.2 nm² of one glass, whose sites differ from each other and from other patches'. Its top has tetrahedra that share an edge, which may be unusually reactive.", "slab's_band_edges_from_the_vacuum_eV": {"r²SCAN+rVV10": {"highest_filled": -4.53, "lowest_empty": -0.76}, "HSE06-D3(BJ)": {"highest_filled": -5.15, "lowest_empty": -0.75}}}}, "inhibitor_on_the_clean_surfaces": {"Mo(110)": {"cell": "1.12 nm², 64 atoms before the gas, 3×3 k-points and 510 eV", "whole_molecule": {"held_by": "1 bond between its N and the face's Mo", "shortest_distances_Å": {"its N to the face's Mo": 2.45}, "its_most_stretched_bond": "Si–N, by 5%", "bader_charge_of_the_bound_molecule_e": -0.12, "binding_energy_eV": {"r²SCAN+rVV10": -1.33, "rev-vdW-DF2": -1.1, "optB88-vdW": -1.15, "spread": "0.23 eV (17%)"}, "vibrations": "calculated", "desorption": {"log10_prefactor_per_second_at_250_C": 18.6, "log10_rate_constant_per_second": {"r²SCAN+rVV10": [3.2, 6.1, 8.1], "rev-vdW-DF2": [5.9, 8.4], "optB88-vdW": [5.3, 7.9, 9.6]}}}, "fastest_reaction_by_r²SCAN+rVV10_at_250_C": {"equation": "SiMe₃(NMe₂) → C₅H₁₄NSi* + H*, by C–H scission", "doubts": ["Some of these results are doubtful; see the notes after them."], "sort": "scission of one of its C–H bonds", "lengths_at_its_top_Å": {"C–H, parting": 1.43}, "bader_charge_of_the_gas's_atoms_at_its_end_e": -1.11, "barrier_eV": {"r²SCAN+rVV10": 0.41, "rev-vdW-DF2": 0.4}, "top_eV": {"rev-vdW-DF2": -0.7, "optB88-vdW": -0.67}, "reaction_energy_eV": {"r²SCAN+rVV10": -2.35, "rev-vdW-DF2": -2.03, "optB88-vdW": -1.97, "spread": "0.38 eV (16%)"}, "vibrations": "calculated", "log10_prefactor_per_second_at_250_C": 12.0, "notes_on_the_results": {"doubts": ["Its reaction energy is that of a lower form of the product, to which no way was calculated."]}}, "log10_rate_of_the_fastest_reaction_per_site_per_second": {"r²SCAN+rVV10": [5.4, 5.3, 5.3], "rev-vdW-DF2": [5.4, 5.3, 4.8], "optB88-vdW": [5.4, 5.2, 4.6], "spread": [0.0, 0.1, 0.7]}, "other_reactions": [{"equation": "SiMe₃(NMe₂) → SiC₄H₁₂N* + CH₃*", "doubts": ["Some of these results are doubtful; see the notes after them."], "r²SCAN+rVV10": {"top_eV": -0.85, "reaction_energy_eV": -2.36}, "notes_on_the_results": {"doubts": ["Its reaction energy is that of a lower form of the product, to which no way was calculated."]}}, {"equation": "SiMe₃(NMe₂) → SiMe₃* + NMe₂*", "doubts": ["Some of these results are doubtful; see the notes after them."], "r²SCAN+rVV10": {"reaction_energy_eV": -2.42}, "notes_on_the_results": {"doubts": ["No path was found.", "On its path the molecule comes near its periodic image, so the values include that contact."]}}]}, "Si₃N₄": {"cell": "1.16 nm², 105 atoms before the gas, 1×1 k-points and 510 eV", "whole_molecule": {"held_by": "1 hydrogen bond between its N and the face's H", "shortest_distances_Å": {"its N to the face's H": 2.12}, "bader_charge_of_the_bound_molecule_e": 0.01, "binding_energy_eV": {"r²SCAN+rVV10": -0.71, "rev-vdW-DF2": -0.63, "optB88-vdW": -0.85, "HSE06-D3(BJ)": -0.76, "ωB97M-V": -0.79, "spread": "0.22 eV (31%)"}, "vibrations": "calculated", "desorption": {"log10_prefactor_per_second_at_250_C": 17.7, "log10_rate_constant_per_second": {"r²SCAN+rVV10": [10.6, 12.0, 12.9], "rev-vdW-DF2": [11.5, 12.8, "at once"], "optB88-vdW": [9.0, 10.7, 11.8], "HSE06-D3(BJ)": [11.5, 12.5], "ωB97M-V": [9.7, 11.3, 12.3]}}}, "fastest_reaction_by_r²SCAN+rVV10_at_250_C": {"equation": "N–H* + SiMe₃(NMe₂) → N–SiMe₃* + HNMe₂", "sort": "exchange of its NMe₂ with the face's N–H", "lengths_at_its_top_Å": {"N–H, parting": 1.58, "H–N, forming": 1.1, "Si–N, forming": 2.41}, "barrier_eV": {"r²SCAN+rVV10": 1.38, "rev-vdW-DF2": 1.32, "optB88-vdW": 1.37, "HSE06-D3(BJ)": 1.37, "ωB97M-V": 1.45, "spread": "0.13 eV (9%)"}, "top_eV": {"r²SCAN+rVV10": 0.67, "rev-vdW-DF2": 0.69, "optB88-vdW": 0.52, "HSE06-D3(BJ)": 0.61, "ωB97M-V": 0.66, "spread": "0.17 eV (25%)"}, "desorption_barrier_of_the_by_product_eV": {"r²SCAN+rVV10": 0.5, "rev-vdW-DF2": 0.45, "optB88-vdW": 0.59, "HSE06-D3(BJ)": 0.53, "ωB97M-V": 0.55, "spread": "0.14 eV (28%)"}, "vibrations": "calculated", "log10_prefactor_per_second_at_250_C": 11.4}, "log10_rate_of_the_fastest_reaction_per_site_per_second": {"r²SCAN+rVV10": [-9.9, -8.2, -7.1], "rev-vdW-DF2": [-10.1, -8.4, -7.2], "optB88-vdW": [-8.0, -6.8, -5.9], "HSE06-D3(BJ)": [-9.2, -7.7, -6.6], "ωB97M-V": [-9.8, -8.1, -7.0], "spread": [2.1, 1.6, 1.3]}}}, "inhibitor_layers": {"Mo(110)": {"form": "a layer of SiC₅H₁₄N from SiMe₃(NMe₂), held by C–Mo and N–Mo bonds (SiMe₃(NMe₂) → SiC₅H₁₄N* + ½ H₂)", "molecules_in_the_cell": 3, "molecules_per_nm2": 2.0, "height_Å": 5.5, "bonds_to_the_face": {"C–Mo": {"for_each_molecule": 2.3, "mean_Å": 2.36}, "N–Mo": {"for_each_molecule": 1.0, "mean_Å": 2.44}}, "share_of_the_face_hidden_from_above": 0.82, "widest_opening_from_above_Å": 1.9, "widest_opening_with_one_missing_Å": 7.2, "energy_of_adding_the_first_eV": {"r²SCAN+rVV10": -1.64, "rev-vdW-DF2": -1.46, "optB88-vdW": -1.42, "spread": "0.22 eV (13%)"}, "loss_by_heat": {"equation": "C₅H₁₄NSi* → CH₂* + C₄H₁₂NSi*", "doubts": ["Only the scission of one of each molecule's Si–C bonds was searched. Its other bonds may part far sooner.", "Some of these results are doubtful; see the notes after them."], "top_eV": {"r²SCAN+rVV10": 0.28, "rev-vdW-DF2": 0.26, "optB88-vdW": 0.36, "spread": "0.10 eV (36%)"}, "reaction_energy_eV": {"r²SCAN+rVV10": -0.34, "rev-vdW-DF2": -0.27, "optB88-vdW": -0.13, "spread": "0.21 eV (62%)"}, "vibrations": "calculated and estimated", "log10_rate_of_crossing_its_top_per_molecule_per_second": {"r²SCAN+rVV10": [9.5, 10.1], "rev-vdW-DF2": [9.8, 10.3, 10.7], "optB88-vdW": [8.6, 9.4, 9.9]}, "notes_on_the_results": {"doubts": ["By r²SCAN+rVV10 at 250 °C its product mostly falls back, so its rate of crossing is an upper limit on its decomposing by this path.", "In C₅H₁₄NSi* → CH₂* + C₄H₁₂NSi* nothing was followed to the gas. Its products lie where the path ended, which may be far above their lowest places. So the molecule may decompose nearly as fast as it crosses that top."]}}, "loss_by_H₂": {"equation": "C₅H₁₄NSi* + H₂ → SiMe₃(NMe₂) + H*", "doubts": ["Some of these results are doubtful; see the notes after them."], "reaction_energy_with_the_by_product_in_the_gas_eV": {"r²SCAN+rVV10": 0.46, "rev-vdW-DF2": 0.46, "optB88-vdW": 0.58, "spread": "0.12 eV (26%)"}, "vibrations": "calculated", "notes_on_the_results": {"doubts": ["This is of H₂'s binding. The bound molecule has a bond far longer than in the gas (H–H, by 25%), so it's only loosely called whole.", "The layer is crowded, in that its weakest molecule gains 0.4 eV less than a lone one in r²SCAN+rVV10. Any one molecule's loss can relieve that, so a fast loss may only thin the layer."]}}}, "Si₃N₄": {"no_layer": "No layer was built, since by r²SCAN+rVV10 the whole molecule leaves within a second even at 100 °C, and no reaction that was found would leave a lasting product within an hour at 1 kPa and up to 400 °C."}}, "precursor_on_a_full_layer": {"Mo(110)": {"note": "These take the layer as given, though r²SCAN+rVV10 doesn't show it to stay at 150 or 250 or 350 °C.", "cell": "1.54 nm², with 151 atoms in the slab and its layer, 2×2 k-points and a cutoff of 510 eV", "not_searched": ["No attack on the inhibitor was searched, since none of the usual sorts suits it and this precursor.", "The products of scission of its Mo–PhEt bond didn't keep their bonds as DFT relaxed them."], "whole_molecule": {"held_by": "no bond or hydrogen bond, going by distances", "shortest_distances_Å": {"its H to an inhibitor's H": 2.06}, "height_of_its_Mo_above_the_undisturbed_layer's_highest_heavy_atom_Å": 2.7, "bader_charge_of_the_bound_molecule_e": 0.01, "binding_energy_eV": {"r²SCAN+rVV10": -0.75, "rev-vdW-DF2": -0.64, "optB88-vdW": -0.94, "spread": "0.30 eV (40%)"}, "vibrations": "estimated", "desorption": {"log10_prefactor_per_second_at_250_C": 18.4, "log10_rate_constant_per_second": {"r²SCAN+rVV10": [10.8, 12.3, "at once"], "rev-vdW-DF2": [12.1, "at once", "at once"], "optB88-vdW": [8.5, 11.7]}}}, "fastest_reaction_by_r²SCAN+rVV10_at_250_C": {"equation": "Mo(PhEt)₂ → C₁₆H₁₉Mo* + H*, by C–H scission", "doubts": ["Some of these results are doubtful; see the notes after them."], "sort": "scission of one of its C–H bonds", "lengths_at_its_top_Å": {"C–H, parting": 1.49}, "barrier_eV": {"r²SCAN+rVV10": 1.26, "rev-vdW-DF2": 1.36, "optB88-vdW": 1.52, "spread": "0.26 eV (21%)"}, "top_eV": {"r²SCAN+rVV10": 0.51, "rev-vdW-DF2": 0.72, "optB88-vdW": 0.57, "spread": "0.21 eV (41%)"}, "reaction_energy_eV": {"r²SCAN+rVV10": -0.78, "optB88-vdW": -0.73}, "vibrations": "estimated", "log10_prefactor_per_second_at_250_C": 12.4, "notes_on_the_results": {"doubts": ["By r²SCAN+rVV10 at 250 °C its H could return within a second, so its rate holds only if that H is carried off.", "Its saddle wasn't followed down to the reactants and the products."]}}, "log10_rate_of_the_fastest_reaction_per_site_per_second": {"r²SCAN+rVV10": [-6.5, -5.7, -5.1], "rev-vdW-DF2": [-9.0, -7.7, -6.8], "optB88-vdW": [-7.3, -6.3, -5.6], "spread": [2.5, 2.0, 1.7]}}}, "precursor_on_a_layer_with_one_molecule_missing": {"Mo(110)": {"note": "These take the layer as given, though r²SCAN+rVV10 doesn't show it to stay at 150 or 250 or 350 °C.", "cell": "1.54 nm², with 130 atoms in the slab and its layer, 2×2 k-points and a cutoff of 510 eV", "not_searched": ["No further reaction was searched, since in the learned potential the precursor reacts freely with the face itself."], "whole_molecule": {"held_by": "bonding of its Mo to the face's Mo, bonding of its C to the face's Mo and bonding of its H to the face's Mo", "shortest_distances_Å": {"its C to the face's Mo": 2.2, "its Mo to the face's Mo": 2.55}, "height_of_its_Mo_above_the_undisturbed_layer's_highest_heavy_atom_Å": -2.7, "bader_charge_of_the_bound_molecule_e": -1.22, "binding_energy_eV": {"r²SCAN+rVV10": -3.22, "rev-vdW-DF2": -2.81, "optB88-vdW": -2.87, "spread": "0.41 eV (13%)"}, "vibrations": "estimated", "desorption": {"log10_prefactor_per_second_at_250_C": 19.2, "log10_rate_constant_per_second": {"r²SCAN+rVV10": [-19.3, -7.0], "rev-vdW-DF2": [-14.5, -8.0, -3.7], "optB88-vdW": [-15.2, -8.6, -4.1]}}}, "fastest_reaction_by_r²SCAN+rVV10_at_250_C": {"equation": "Mo(PhEt)₂ → C₁₆H₁₉Mo* + H*, by C–H scission", "sort": "scission of one of its C–H bonds", "lengths_at_its_top_Å": {"C–H, parting": 1.49}, "barrier_eV": {"r²SCAN+rVV10": 0.13, "rev-vdW-DF2": 0.13, "optB88-vdW": 0.17, "spread": "0.04 eV (31%)"}, "top_eV": {"r²SCAN+rVV10": -3.09, "rev-vdW-DF2": -2.68, "optB88-vdW": -2.7, "spread": "0.41 eV (13%)"}, "reaction_energy_eV": {"r²SCAN+rVV10": -3.51, "rev-vdW-DF2": -3.06, "optB88-vdW": -3.12, "spread": "0.45 eV (13%)"}, "vibrations": "estimated", "log10_prefactor_per_second_at_250_C": 12.7}, "log10_rate_of_the_fastest_reaction_per_site_per_second": {"r²SCAN+rVV10": [4.2, 4.1, 4.1], "rev-vdW-DF2": [4.2, 4.1, 4.1], "optB88-vdW": [4.2, 4.1, 4.1], "spread": [0.0, 0.0, 0.0]}}}}